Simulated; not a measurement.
{"formula": "La5In2Te2", "space_group": "Cmce", "property": "magnetic moments under pressure", "method": {"name": "r²SCAN+rVV10, from cells of slightly less and more volume with the shape and atoms relaxed, at 0 K", "program": "dft", "known_error": "In our tests of r²SCAN on three strongly magnetic metals, the net moment's fall with pressure was within 12% of the measured one in two of them, but three times too small in YFe₂, and in 29 crystals whose d ln m/d ln V was 1 or more, another meta-GGA found no magnetic order in half, and typically differed by a factor of two in the rest."}, "notes": ["The values leave out spin–orbit coupling."], "caution": "The crystal's structure or ground state is in some doubt; see the notes after the results.", "structure": {"cell": {"a": 16.303, "b": 8.58, "c": 8.542}, "sites": [["La", "4a", 0, 0, 0], ["La", "16g", 0.1358, 0.1727, 0.3313], ["In", "8f", 0, 0.1223, 0.6222], ["Te", "8d", 0.2024, 0, 0]], "relaxed_in": "r²SCAN+rVV10", "starting_structure": "a calculated one from the Alexandria database"}, "values": {"log_moment_slope_with_log_volume": 2.4, "hydrostatic_bulk_modulus_GPa": 49.7}, "ground_state": {"method": "r²SCAN+rVV10", "program": "dft", "energy_above_hull_meV_per_atom": 16, "magnetic_order": "ferromagnetic", "kind_of_order_is_decided_in_this_method": false}, "notes_on_the_results": {"notes": ["With 2% less and more volume (steps of 0.02 in ln V), and the shape and atoms relaxed, in the same magnetic order, the pressure changes by +1.03 and −0.96 GPa, which is a bulk modulus of 49.7 GPa. Each 1% of volume changes a by 0.33%, b by 0.33% and c by 0.34%.", "The integral of the spin density's size, which is 0.35 μB per atom, changes by −6.00% when squeezed and by +3.61% when stretched, so d ln m/d ln V is 2.40. The net moment changes by −0.153 and +0.084 μB per formula unit.", "The remaining notes are on the crystal's structure and ground state.", "The magnetic order is undecided, since the lowest states are too close to rank with confidence. DFT often gives a metal weak moments that the real one lacks, so this one's may not be real."]}, "run_times": {"this_property": ["r²SCAN+rVV10 relaxation in a fixed cell, 6 runs (18 atoms, 144 k-points, spin-polarised): from 1.7 min (2 steps) to 4.7 min (3 steps) on 16 vCPUs, summing to 18 min."]}}